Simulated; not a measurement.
{"formula": "KCaCl3", "space_group": "Pm-3m", "property": "Seebeck coefficient against doping and temperature", "of": {"carriers": "electrons"}, "method": {"name": "Boltzmann equation at a constant relaxation time, on r²SCAN's bands with spin–orbit coupling and without rVV10", "program": "The DFT code and BoltzTraP2 26.3.1", "known_error": "In our only tests with gaps over 1 eV in r²SCAN, on three oxides and TiCoSb, whose gaps reach 2.2 eV, it fell short of all 14 measured coefficients, typically by a third."}, "notes": ["BoltzTraP2 interpolated the bands from 68 k-points that symmetry leaves distinct, and misses further points near the edges by about 3 meV.", "Each mass is that of one parabolic band with as many electrons and the same conductivity or Seebeck coefficient.", "While one sign of carrier conducts, the coefficient depends on how the relaxation time changes with energy, and not on its length. The second set of values has scattering in proportion to the density of states, which in doped crystals missed measurements by more, nearly always falling short, and sometimes had the wrong sign.", "The highest power factor is sought among the dopings of 10¹⁷ to 10²¹ per cm³ that give the coefficient the carriers' own sign, and leave the Fermi level within 0.5 eV of the gap.", "Doping only moves the Fermi level in the static crystal's bands, which is crude at 10²¹ per cm³. Phonon drag and polarons are left out, and whether the crystal can be so doped or so heated isn't calculated.", "The remaining notes are on the crystal's structure and ground state.", "The gap of a halide in r²SCAN+rVV10 is typically 25 to 35% too narrow, by our tests."], "caution": "Some of these results are doubtful; see the notes after them.", "values": {"net_doping_per_cm3": [1e+18, 1e+19, 1e+20, 1e+21], "seebeck_coefficient_microvolt_per_K": {"300 K": [-395, -205, -64, null], "600 K": [-485, -290, -119, null], "900 K": [-540, -343, -161, null]}, "seebeck_coefficient_with_scattering_by_density_of_states_microvolt_per_K": {"300 K": [-346, -162, -40, null], "600 K": [-436, -243, -82, null], "900 K": [-488, -293, -117, null]}, "conductivity_over_relaxation_time_1e18_per_ohm_m_s": {"300 K": [0.059, 0.59, 5.6, null], "600 K": [0.058, 0.57, 5.5, null], "900 K": [0.056, 0.56, 5.4, null]}, "fermi_level_above_the_conduction_band_bottom_eV": {"300 K": [-0.05, 0.02, 0.16, null], "600 K": [-0.16, -0.04, 0.15, null], "900 K": [-0.29, -0.11, 0.12, null]}, "conductivity_mass_in_electron_masses": {"300 K": [0.47, 0.48, 0.5, null], "600 K": [0.49, 0.49, 0.51, null], "900 K": [0.5, 0.51, 0.52, null]}, "seebeck_mass_in_electron_masses": {"300 K": [0.46, 0.47, 0.47, null], "600 K": [0.47, 0.47, 0.48, null], "900 K": [0.48, 0.48, 0.49, null]}, "highest_power_factor_over_relaxation_time_1e10_W_per_m_K2_s": {"300 K": 2.8, "600 K": 7.8, "900 K": 14}, "doping_at_that_power_factor_per_cm3": {"300 K": 3e+19, "600 K": 8e+19, "900 K": 2e+20}, "seebeck_coefficient_at_that_power_factor_microvolt_per_K": {"300 K": -131, "600 K": -130, "900 K": -126}, "gap_of_these_bands_eV": 5.54}, "structure": {"cell": {"a": 5.315}, "sites": [["K", "1a", 0, 0, 0], ["Ca", "1b", 0.5, 0.5, 0.5], ["Cl", "3c", 0, 0.5, 0.5]], "relaxed_in": "r²SCAN+rVV10", "starting_structure": "a calculated one from the Materials Cloud three-dimensional crystals database, as copied in the data set Massive Atomic Diversity"}, "ground_state": {"method": "r²SCAN+rVV10", "program": "dft", "energy_above_hull_meV_per_atom": 67, "magnetic_order": "none"}, "notes_on_the_results": {"notes": ["The bands have a gap of 5.54 eV, against a gap of 5.56 eV without spin–orbit coupling. Without spin–orbit coupling the ground state has a narrower gap, of 5.45 eV, but these bands' own was kept.", "Within 0.3 eV of their bottom, the conduction bands have minima at Γ (one valley).", "A null Seebeck coefficient at one doping is where the Fermi level would lie over 0.5 eV beyond the gap, which wasn't calculated.", "The remaining notes are on the crystal's structure and ground state.", "The crystal lies 67 meV per atom above another structure of this formula, one built by analogy with a form of KCaBr₃, in space group Cmcm."]}, "run_times": {"this_property": ["r²SCAN single point, 2 runs (5 atoms): 6 s (54 k-points) and 7 s (256 k-points) on 4 vCPUs (AMD EPYC).", "r²SCAN single point with band energies, 2 runs (5 atoms, 54 k-points): 7 s (bands at 10 k-points) and 8 s (bands at 36 k-points) on 4 vCPUs (AMD EPYC).", "r²SCAN+SOC single point with band energies, 2 runs (5 atoms, 54 k-points): 5 s (bands at 8 k-points) and 7 s (bands at 19 k-points) on 4 vCPUs (Intel Xeon).", "r²SCAN+SOC single point with band energies (5 atoms, 54 k-points, bands at 81 k-points): 11 s on 16 vCPUs (Intel Xeon).", "BoltzTraP2, band interpolation and Boltzmann transport (5 atoms, 10 bands, 68 irreducible k-points): 5 s on 4 vCPUs (AMD EPYC).", "BoltzTraP2, band interpolation and search for valleys (5 atoms, 10 bands, 68 irreducible k-points): 3 s on 4 vCPUs (AMD EPYC).", "Together these used 6.1 vCPU-minutes."]}}